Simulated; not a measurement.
{"formula": "ZnS", "space_group": "P3m1", "property": "spin–orbit splittings at the band edges", "method": {"name": "r²SCAN with spin–orbit coupling", "program": "dft", "known_error": "In our tests on 11 semiconductors with no atom heavier than tellurium, r²SCAN's split-off energies were typically 5% under the measured ones (in Carrier and Wei, arXiv:cond-mat/0403409), while its gaps are usually too narrow, and its spin splittings have had only one test against measurement (Sakano et al., arXiv:1205.3005)."}, "notes": ["The bands, and so the gap, were made self-consistent with spin–orbit coupling, with no atom moved.", "The remaining notes are on the crystal's structure and ground state.", "The gap in r²SCAN is typically 20 to 30% too narrow, by our tests."], "values": {"r²SCAN_gap_without_the_coupling_eV": 2.72, "r²SCAN_gap_with_the_coupling_eV": 2.7, "valence_top_at": "Γ", "conduction_bottom_at": "Γ", "valence_spin_splitting_meV": 0, "valence_spin_splitting_coefficient_α_eV_Å": "under 0.05", "conduction_spin_splitting_meV": 0, "conduction_spin_splitting_coefficient_α_eV_Å": "under 0.05"}, "measured": ["Measured on ZnS (phase not stated): band gap 3.8 eV (direct).", "Measured on ZnS (β, F-43m): band gap 3.54 eV (300 K).", "Measured on ZnS (sphalerite, F-43m): band gap 3.6 eV."], "structure": {"cell": {"a": 3.81, "c": 49.821}, "sites": [["Zn", "1a", 0, 0, 0], ["Zn", "1a", 0, 0, 0.1251], ["Zn", "1a", 0, 0, 0.3125], ["Zn", "1a", 0, 0, 0.4376], ["Zn", "1a", 0, 0, 0.6875], ["Zn", "1a", 0, 0, 0.8127], ["Zn", "1b", "1/3", "2/3", 0.0625], ["Zn", "1b", "1/3", "2/3", 0.25], ["Zn", "1b", "1/3", "2/3", 0.5], ["Zn", "1b", "1/3", "2/3", 0.6251], ["Zn", "1b", "1/3", "2/3", 0.8751], ["Zn", "1c", "2/3", "1/3", 0.1876], ["Zn", "1c", "2/3", "1/3", 0.375], ["Zn", "1c", "2/3", "1/3", 0.5625], ["Zn", "1c", "2/3", "1/3", 0.7501], ["Zn", "1c", "2/3", "1/3", 0.9375], ["S", "1a", 0, 0, 0.0468], ["S", "1a", 0, 0, 0.1719], ["S", "1a", 0, 0, 0.3593], ["S", "1a", 0, 0, 0.4844], ["S", "1a", 0, 0, 0.7344], ["S", "1a", 0, 0, 0.8595], ["S", "1b", "1/3", "2/3", 0.1095], ["S", "1b", "1/3", "2/3", 0.2968], ["S", "1b", "1/3", "2/3", 0.5468], ["S", "1b", "1/3", "2/3", 0.6719], ["S", "1b", "1/3", "2/3", 0.9219], ["S", "1c", "2/3", "1/3", 0.2344], ["S", "1c", "2/3", "1/3", 0.4219], ["S", "1c", "2/3", "1/3", 0.6095], ["S", "1c", "2/3", "1/3", 0.797], ["S", "1c", "2/3", "1/3", 0.9844]], "relaxed_in": "r²SCAN", "starting_structure": "a calculated one from the Materials Project"}, "ground_state": {"method": "r²SCAN", "program": "dft", "energy_above_hull_meV_per_atom": 0, "magnetic_order": "none"}, "notes_on_the_results": {"notes": ["Without the coupling, the conduction edge at Γ has three levels within 282 meV. With it, the second pair of levels there lies 272 meV higher than the first, and the third 282 meV higher. The closest fit to one threefold level has a split-off energy of under 1 meV. That doesn't count as a value, since unrelated levels can fit so small an energy by chance.", "Without the coupling, the valence edge isn't a threefold level that lies clear of the other bands, so it gets no split-off energy.", "Spins at the valence edge: the band's two branches lie within 1 meV of each other. Near Γ they have no splitting that is linear in k, or one with a coefficient under 0.05 eV Å.", "Spins at the conduction edge: the band's two branches lie within 1 meV of each other. Near Γ they have no splitting that is linear in k, or one with a coefficient under 0.05 eV Å."]}, "run_times": {"this_property": ["r²SCAN+SOC single point with band energies (32 atoms, 36 k-points, with a search for the band edges over many further k-points): 2.1 min on 16 vCPUs (AMD EPYC)."]}}